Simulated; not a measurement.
{"formula": "Ca2In5Bi", "space_group": "Pbam", "property": "Bader charges", "method": {"name": "r²SCAN, with Bader's analysis of the density", "program": "our DFT code", "known_error": "In our tests on over 100 crystals, our DFT code's and VASP's mean charges of an element differed by 0.01 e in the median, and by about 0.3 e at most, in perchlorates, where our DFT code's match a calculation with all the electrons."}, "notes": ["Sites are numbered by element in the order of the structure's list, and are given only where an element's atoms differ by 0.05 e or more.", "A Bader charge is not an oxidation state: in a salt it's usually smaller, and in an alloy it also counts how the atoms share the space.", "Our own script averages the atoms' charges, and gives any maximum of the density on a bond between two like atoms of a non-metal or metalloid to those atoms.", "Electrons between the atoms, as in an electride, count as an atom's unless the density has a maximum there.", "The values leave out spin–orbit coupling."], "values": {"mean_charges_e": {"Ca": 1.32, "In": -0.35, "Bi": -0.87}, "charges_of_unlike_sites_e": {"In1": -0.33, "In2": -0.33, "In3": -0.39}, "mean_basin_volumes_Å3": {"Ca": 14.7, "In": 29.6, "Bi": 36.6}}, "structure": {"cell": {"a": 6.764, "b": 13.533, "c": 4.681}, "sites": [["Ca", "4g", 0.2303, 0.3799, 0], ["In", "2b", 0, 0, 0.5], ["In", "4g", 0.2217, 0.1345, 0], ["In", "4h", 0.0249, 0.7531, 0.5], ["Bi", "2d", 0, 0.5, 0.5]], "relaxed_in": "r²SCAN", "starting_structure": "a calculated one from the Alexandria database"}, "ground_state": {"method": "r²SCAN", "program": "our DFT code", "energy_above_hull_meV_per_atom": 50, "magnetic_order": "none"}, "run_times": {"this_property": ["Our DFT code, r²SCAN single point with Bader charges (16 atoms, 216 k-points): 16 s on 16 vCPUs (AMD EPYC)."]}}